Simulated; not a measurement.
{"reaction": "[TeO(C₆H₄O₂)(OH)₃]⁻ ⇌ [TeO₂(C₆H₄O₂)(OH)₂]²⁻ + H⁺", "what": "Loss of a proton from Te(VI) with 1 × catecholate, at a net charge of −1", "ligand": {"name": "catecholate", "as_a_neutral_molecule": "C₆H₆O₂", "SMILES_without_its_movable_protons,_and_with_its_donors_numbered": "[O-:1]c1ccccc1[O-:2]"}, "about": "An equilibrium in water at 25 °C and infinite dilution, of the sort that decides what wet etches, cleans and polishes dissolve and keep in solution. A complex here has one central atom, and is given in its lowest form found, with whatever number of bound waters that has. Ions and ligands are crossed to fill series, so many of these species would really precipitate, polymerise or react further, or form too slowly to be seen, and none of that is considered.", "series": ["Loss of a proton from M(VI) with 1 × catecholate, at a net charge of −1", "Loss of a proton from Te(VI) with 1 × L, at a net charge of −1", "Loss of a proton from Te(VI) with n × catecholate, at a net charge of −1", "Loss of a proton from Te(VI) with 1 × catecholate, at a net charge of q"], "method": {"solvent": "There are two models of the water, both inside a continuum. The fuller one gives each solute 12 explicit outer waters, beyond any that are bound to its centre. The other has no outer waters. The continuum has no hydrogen bonds, and hydrates small or highly charged ions too weakly, so without outer waters a reaction that neutralises charge is often too favourable by many powers of ten.", "structures": "The learned potential OrbMol-v2, with a cheap continuum and corrections from DFT, searched the number of bound waters, the donors, the protons' places, the shape and the conformation. The lowest forms were then relaxed in B3LYP-D4 by PySCF, in C-PCM water with SMD's radii, with def2-SVP on H to F, def2-TZVP on heavier atoms (less the main groups' f functions), and diffuse functions on N, chalcogens and halogens. They were ranked by their free energy in ωB97M-V, the main method, less 8 kJ/mol for each bound water, which is our estimate of its gain from outer waters. The lowest was given outer waters, as were any close second and any likely form with one or two more bound waters, which may last only among outer ones. The lowest of those was then taken, by that method and the potential's vibrations, or by DFT's own where those were in doubt. It's used in every method. The model with no outer waters uses the form from which that cluster was begun, which needn't be its own lowest. Except under its clusters, a species is described below as it is with no outer waters.", "outer_waters": "The learned potential searched about 250 arrangements of the outer waters on that form, and B3LYP-D4 relaxed the whole of the likeliest cluster in which the solute keeps its protons and ligands. Its vibrations are from one-sided differences of DFT's forces, less the potential's estimate of their anharmonic error. A solute X has the chemical potential of X(H₂O)₁₂, less that of (H₂O)₁₂ at a twelfth of the liquid's concentration. One minimum so stands for the liquid's many arrangements. Bound waters may come off as it relaxes, which leaves more than 12 outer ones, and those further ones are subtracted at water's own chemical potential. The solute's conformation isn't searched again among the waters, so it may keep an inner hydrogen bond that they would really open. A free ligand, or an ion with only water's ligands, usually has the mean of two or three independent searches. Any CCSD(T) value with outer waters is ωB97M-V's, plus what CCSD(T) changes in the reaction without them, in which each proton is for this counted as H₃O⁺ less H₂O. There is none if a species has another form among the waters.", "free_energies": "All methods share the terms for nuclear motion: a rigid rotor with B3LYP-D4's unscaled harmonic vibrations, from differences of its forces, with Grimme's free-rotor entropy for modes under about 100 cm⁻¹. Small imaginary wavenumbers, which waters' nearly free turns often give, count as real. The terms include the spin's multiplicity and the symmetry number, which for a complex and its clusters is that of its donors on the nearest ideal polyhedron, halved if it's chiral and its ligand isn't. A linear complex has the whole molecule's, if that is larger. Other forms, conformers and orbital degeneracy aren't counted. Solutes are at 1 mol/L, and water is the pure liquid.", "energies": "Final energies are single points by PySCF, in the def2-TZVPD basis with density fitting, in SMD's continuum of water at 25 °C, with SMD18's radii for Br and I and at least 2 Å for each metal. Elements past Kr have def2's scalar-relativistic core potentials, and there is no other relativity, no spin–orbit coupling and no counterpoise correction. The second continuum is C-PCM, with 1.2 times the van der Waals radii (1.32 Å for H, and at least 2.4 Å for metals) and no surface tensions. The values in a vacuum are on the same structures. There most ions with two or more negative charges don't bind their last electrons, which only the basis holds in. CCSD(T) is a composite estimate of its basis limit in a vacuum, with ωB97M-V's solvation energy added: Hartree–Fock in quadruple zeta, MP2's correlation extrapolated from triple and quadruple zeta (both by PySCF), and Psi4's DLPNO-CCSD(T) less its local MP2 in triple zeta, with its normal cut-offs, but for a tight one on pairs and looser ones on triples. The bases are jun-cc-pV(n+d)Z for H, B to F and Al to Cl, cc-pwCVnZ for the d block, and aug-cc-pwCVnZ less its highest diffuse shell for the heavier p block, with core potentials from Cu on. The d block's outer cores and the heavier p block's d shells are correlated, and other cores are frozen. On 14 small reactions of ours, the local approximation was 0.014 eV (0.6% of their mean size) from canonical CCSD(T) on average, and at most 0.04 eV (3%), and bound every complex a little too weakly.", "water": "With outer waters, a water molecule's chemical potential is the step from (H₂O)₁₂ to (H₂O)₁₃, by the means of about 16 searches of each. Without them, it's that of one molecule in the continuum, at 55.34 mol/L.", "protons": "With outer waters, the proton's chemical potential is calculated, as the step from (H₂O)₁₂ to H⁺(H₂O)₁₂. Without them it isn't calculated: its hydration free energy is −1112.5 kJ/mol, which Tissandier and colleagues derived from measurements (as given by Kelly, Cramer and Truhlar, J. Phys. Chem. B 111, 408).", "properties": "Charges, spins and Wiberg's bond orders are of ωB97M-V's orbitals in SMD, in intrinsic atomic orbitals that are built on the free atoms' Hartree–Fock orbitals. The frontier levels are that calculation's too, where the lowest empty one is often a diffuse state, and the dipole is about the centre of mass.", "tests": "Of 464 species that were searched again with twice the starts, 13 came out over 14 kJ/mol lower with outer waters, which is 2.5 powers of ten in a constant, and 13 as much higher. The largest fall was 25 kJ/mol. Of 925 searches of outer waters on ions that had several, 1 ended over 25 kJ/mol above their middle one, or the lower of two. Such a stray is left out, but wouldn't be noticed in a complex with a ligand, which nearly always has only one. In 189 reactions with no outer waters, ωB97M-V/def2-QZVPPD was 2.9 kJ/mol from the main method on average (4.2% of their free energies' mean size). In 189 reactions with no outer waters, ωB97M-V by Psi4 was 0.9 kJ/mol from the main method on average (1.3% of their free energies' mean size).", "runs": "The runs below include those on rival forms, whose warnings needn't apply to the forms that are used."}, "results": [{"model": "with 12 outer waters", "equation": "[TeO(C₆H₄O₂)(OH)₃]⁻ ⇌ [TeO₂(C₆H₄O₂)(OH)₂]²⁻ + H⁺", "known_error": "Against 183 pKa values of complexes and oxoacids that were measured, or follow from measured constants, ωB97M-V's values with 12 outer waters were 1.6 powers of ten off on average (26% of their mean size), with a mean error of −0.3. The other methods' average misses were: PBE0-D3(BJ) 2.2, r²SCAN-D4 2.6, CCSD(T) 2.1 (on 81). Between like-charged cases that differ only in the ion or the ligand, the 1548 changes were off by 55% of their measured mean size, and 90% of the 1221 of a power of ten or more had the right sign. Within one oxidation state, the 563 changes were off by 80% of their measured mean size, and 85% of the 362 of a power of ten or more had the right sign. The check of ωB97M-V, whose marks were 2 powers of ten, 50% and 85%, was missed. For the 29 with this case's charges, the mean error was +0.0, with a standard deviation of 1.6. For the 2 with this ion, the mean error was −0.5. Too few have this ligand to give an error for those.", "scatter": "Independent searches of one solute's outer waters scatter by about 6 kJ/mol, which here is a standard deviation of about 1.4 in the value.", "pKa": {"ωB97M-V": 9.7, "PBE0-D3(BJ)": 8.5, "r²SCAN-D4": 7.4, "CCSD(T)": 9.7}, "agreement": "The 4 methods agree in sign, and span 2.3, or 24% of ωB97M-V's value. They share the structures and the model of the water, whose errors aren't in that spread."}, {"model": "with no outer waters", "equation": "[TeO(C₆H₄O₂)(OH)₃]⁻ ⇌ [TeO₂(C₆H₄O₂)(OH)₂]²⁻ + H⁺", "known_error": "Against 184 pKa values of complexes and oxoacids that were measured, or follow from measured constants, ωB97M-V's values with no outer waters were 3.7 powers of ten off on average (61% of their mean size), with a mean error of −1.6. The other methods' average misses were: PBE0-D3(BJ) 3.7, r²SCAN-D4 3.6, LC-ωPBE-D3(BJ) 3.8, CCSD(T) 4.3 (on 98). Between like-charged cases that differ only in the ion or the ligand, the 1583 changes were off by 91% of their measured mean size, and 87% of the 1256 of a power of ten or more had the right sign. Within one oxidation state, the 564 changes were off by 118% of their measured mean size, and 85% of the 363 of a power of ten or more had the right sign. The check of ωB97M-V, whose marks were 2 powers of ten, 50% and 85%, was missed. For the 29 with this case's charges, the mean error was +2.8, with a standard deviation of 2.9. For the 2 with this ion, the mean error was +1.6. Too few have this ligand to give an error for those.", "pKa": {"ωB97M-V": 11.8, "PBE0-D3(BJ)": 14.3, "r²SCAN-D4": 12.9, "LC-ωPBE-D3(BJ)": 14.7, "CCSD(T)": 13.5}, "agreement": "The 5 methods agree in sign, and span 2.9, or 25% of ωB97M-V's value. They share the structures and the model of the water, whose errors aren't in that spread.", "in_another_continuum": {"ωB97M-V in C-PCM": 15.9}}], "free_energy's_parts_kJ_per_mol": {"ωB97M-V energy in a vacuum": 1817.9, "ωB97M-V SMD solvation": -588.5, "the protons' cited hydration": -1112.5, "B3LYP-D4 nuclear motion, with spin and symmetry": -49.4, "total with no outer waters": 67.4, "ωB97M-V change to the model with outer waters": -12.3, "total with 12 outer waters": 55.1}, "species": [{"species": "[TeO(C₆H₄O₂)(OH)₃]⁻", "spin": "singlet", "coordination_number": 6, "shape": "octahedral", "opposite_each_other": ["O and phenolic O of C₆H₄O₂", "OH and OH", "OH and phenolic O of C₆H₄O₂"], "bonds_to_the_centre": [{"donor": "phenolic O of C₆H₄O₂", "B3LYP-D4_lengths_Å": [2.046, 2.055], "ωB97M-V_bond_orders": [0.49, 0.48]}, {"donor": "O", "B3LYP-D4_lengths_Å": [1.849], "ωB97M-V_bond_orders": [0.95]}, {"donor": "OH", "B3LYP-D4_lengths_Å": [1.982, 1.996, 2.005], "ωB97M-V_bond_orders": [0.58, 0.57, 0.56]}], "ωB97M-V_charges_e": {"Te": 2.76, "C₆H₄O₂": -1.11, "OH, on average": -0.5, "O": -1.14}, "most_positive_proton": {"on": "O", "ωB97M-V_charge_e": 0.41, "B3LYP-D4_bond_length_Å": 0.974}, "ωB97M-V_levels_eV": {"highest filled": -8.112, "lowest empty": -0.195}, "ωB97M-V_dipole_D": 4.23, "ωB97M-V_SMD_solvation_energy_kJ_per_mol": -272.4, "CCSD_T1_diagnostic": 0.0154, "B3LYP-D4_zero_point_energy_kJ_per_mol": 341.6, "symmetry_number": 1, "searched": {"relaxations by the learned potential": 352, "constitutions ranked by DFT": 25, "forms that DFT began to relax": 10}, "other_forms": [{"form": "[TeO(C₆H₅O₂)(OH)₄]⁻", "spin": "singlet", "shape": "octahedral", "donors": {"phenolic O of C₆H₅O₂": 1, "OH": 4, "O": 1}, "the_ligands'_movable_protons_are_on": {"phenolic O": 1}, "free_energy_above_it_with_no_outer_waters_kJ_per_mol": {"ωB97M-V": 26.6, "PBE0-D3(BJ)": 24.6, "r²SCAN-D4": 23.9, "LC-ωPBE-D3(BJ)": 28.9}}], "B3LYP-D4_harmonic_wavenumbers_cm⁻¹": "42 116 148 189 198 222 226 233 238 258 272 274 279 287 296 332 466 515 537 549 560 566 576 630 642 740 751 758 810 873 873 954 996 997 1004 1014 1041 1111 1146 1215 1273 1289 1367 1483 1503 1633 1643 3180 3191 3199 3204 3733 3736 3738", "B3LYP-D4_atoms_Å": "Te 0.000 0.000 0.000; O -1.646 1.040 -0.657; C -1.504 2.382 -0.523; C -2.494 3.289 -0.900; C -2.269 4.662 -0.728; C -1.064 5.120 -0.186; C -0.066 4.212 0.194; C -0.287 2.846 0.024; O 0.635 1.910 0.369; H -3.429 2.914 -1.322; H -3.045 5.373 -1.023; H -0.894 6.191 -0.053; H 0.880 4.553 0.619; O -0.670 0.109 1.877; O 0.900 0.298 -1.767; O -0.749 -1.640 -0.407; O 1.731 -0.557 0.786; H 2.387 -0.634 0.070; H 0.728 -0.483 -2.323; H -1.177 -0.702 2.060", "its_clusters_with_outer_waters": [{"hydrogen_bonds_given_to_the_outer_waters": 3, "hydrogen_bonds_taken_from_them": 8, "ωB97M-V_charge_on_them_e": -0.28, "B3LYP-D4_bonds_to_the_centre_Å": {"phenolic O of C₆H₄O₂": [2.045, 2.056], "O": [1.869], "OH": [1.95, 1.963, 2.0]}, "ωB97M-V_chemical_potential_less_that_with_no_outer_waters_kJ_per_mol": -14.1}], "the_first_cluster's_B3LYP-D4_atoms_Å": "Te 0.000 0.000 0.000; O -1.271 1.595 -0.260; C -0.622 2.788 -0.211; C -1.268 4.006 -0.419; C -0.528 5.194 -0.347; C 0.844 5.161 -0.075; C 1.497 3.938 0.129; C 0.761 2.756 0.062; O 1.327 1.535 0.252; H -2.339 4.015 -0.630; H -1.032 6.150 -0.506; H 1.415 6.090 -0.021; H 2.567 3.890 0.340; O -0.343 0.197 1.923; O 0.490 0.170 -1.932; O -1.321 -1.287 -0.306; O 1.484 -1.226 0.316; H 2.329 -0.937 -0.154; H -0.262 -0.146 -2.484; H -0.697 -0.638 2.350; O 2.724 -1.428 2.824; H 2.072 -1.349 3.558; H 2.184 -1.429 2.005; O -3.641 1.159 -1.703; H -3.279 0.464 -2.288; H -2.851 1.434 -1.193; O -3.870 -0.837 3.129; H -3.923 -0.724 2.144; H -3.839 0.064 3.485; O 0.829 -1.005 4.855; H 0.828 -0.041 4.663; H 0.035 -1.345 4.388; O 0.878 1.681 3.882; H 1.789 1.691 3.516; H 0.368 1.281 3.142; O -3.866 -0.815 0.418; H -2.912 -1.000 0.213; H -4.072 -0.081 -0.194; O -1.329 -1.886 3.274; H -2.267 -1.573 3.291; H -1.290 -2.601 2.592; O -1.083 -3.561 1.120; H -1.864 -4.096 0.913; H -1.152 -2.761 0.534; O -1.995 -0.865 -2.885; H -2.092 -1.647 -3.449; H -1.858 -1.206 -1.964; O 2.853 1.358 -2.598; H 1.943 0.999 -2.470; H 3.071 1.176 -3.524; O 3.241 1.291 2.352; H 2.662 1.398 1.571; H 3.177 0.329 2.553; O 3.774 -0.500 -0.801; H 3.554 0.170 -1.497; H 4.182 -1.238 -1.280"}, {"species": "[TeO₂(C₆H₄O₂)(OH)₂]²⁻", "spin": "singlet", "coordination_number": 6, "shape": "octahedral", "opposite_each_other": ["O and phenolic O of C₆H₄O₂", "O and phenolic O of C₆H₄O₂", "OH and OH"], "bonds_to_the_centre": [{"donor": "phenolic O of C₆H₄O₂", "B3LYP-D4_lengths_Å": [2.099, 2.114], "ωB97M-V_bond_orders": [0.43, 0.41]}, {"donor": "O", "B3LYP-D4_lengths_Å": [1.863, 1.868], "ωB97M-V_bond_orders": [0.89, 0.88]}, {"donor": "OH", "B3LYP-D4_lengths_Å": [2.035, 2.039], "ωB97M-V_bond_orders": [0.51, 0.51]}], "ωB97M-V_charges_e": {"Te": 2.71, "C₆H₄O₂": -1.21, "OH, on average": -0.55, "O, on average": -1.2}, "most_positive_proton": {"on": "O", "ωB97M-V_charge_e": 0.394, "B3LYP-D4_bond_length_Å": 0.972}, "ωB97M-V_levels_eV": {"highest filled": -7.759, "lowest empty": 0.173}, "ωB97M-V_dipole_D": 13.37, "ωB97M-V_SMD_solvation_energy_kJ_per_mol": -860.9, "CCSD_T1_diagnostic": 0.0168, "B3LYP-D4_zero_point_energy_kJ_per_mol": 309.7, "symmetry_number": 2, "searched": {"relaxations by the learned potential": 176, "constitutions ranked by DFT": 15, "forms that DFT began to relax": 9}, "other_forms": [{"form": "[TeO₂(C₆H₅O₂)(OH)₃]²⁻", "spin": "singlet", "shape": "octahedral", "donors": {"phenolic O of C₆H₅O₂": 1, "O": 2, "OH": 3}, "the_ligands'_movable_protons_are_on": {"phenolic O": 1}, "free_energy_above_it_with_no_outer_waters_kJ_per_mol": {"ωB97M-V": 29.3, "PBE0-D3(BJ)": 28.6, "r²SCAN-D4": 28.0, "LC-ωPBE-D3(BJ)": 31.5}}], "B3LYP-D4_harmonic_wavenumbers_cm⁻¹": "22 102 136 158 173 192 225 228 245 248 260 280 288 293 328 466 472 482 540 547 580 618 628 706 716 751 757 810 870 875 935 936 950 991 1042 1110 1145 1227 1278 1290 1367 1480 1505 1626 1637 3174 3184 3191 3198 3751 3756", "B3LYP-D4_atoms_Å": "Te 0.000 0.000 0.000; O 0.901 -1.235 1.460; C 0.387 -2.480 1.504; C 0.868 -3.470 2.364; C 0.283 -4.745 2.356; C -0.775 -5.029 1.488; C -1.261 -4.041 0.618; C -0.686 -2.768 0.624; O -1.106 -1.775 -0.184; H 1.697 -3.233 3.036; H 0.663 -5.515 3.032; H -1.228 -6.024 1.479; H -2.086 -4.249 -0.067; O -1.286 0.504 1.495; O -1.125 0.773 -1.268; O 1.189 -0.948 -1.359; O 1.274 1.307 0.400; H -0.880 0.252 2.342; H 2.045 -0.485 -1.356", "its_clusters_with_outer_waters": [{"hydrogen_bonds_given_to_the_outer_waters": 2, "hydrogen_bonds_taken_from_them": 8, "ωB97M-V_charge_on_them_e": -0.52, "B3LYP-D4_bonds_to_the_centre_Å": {"phenolic O of C₆H₄O₂": [2.06, 2.083], "O": [1.88, 1.88], "OH": [2.009, 2.011]}, "ωB97M-V_chemical_potential_less_that_with_no_outer_waters_kJ_per_mol": -33.4}], "the_first_cluster's_B3LYP-D4_atoms_Å": "Te 0.000 0.000 0.000; O 1.258 -1.315 1.015; C 0.774 -2.575 1.036; C 1.437 -3.628 1.671; C 0.877 -4.913 1.652; C -0.340 -5.144 1.004; C -1.012 -4.091 0.366; C -0.459 -2.811 0.380; O -1.059 -1.754 -0.216; H 2.387 -3.431 2.173; H 1.399 -5.734 2.149; H -0.775 -6.146 0.990; H -1.964 -4.254 -0.145; O -0.984 0.150 1.747; O -1.338 0.914 -0.953; O 0.948 -0.608 -1.664; O 1.220 1.382 0.369; H -0.471 0.688 2.410; H 1.841 -0.182 -1.732; O 2.819 1.260 4.009; H 3.226 1.839 4.671; H 3.157 1.586 3.134; O 2.080 2.954 -1.579; H 1.698 2.351 -0.876; H 2.414 3.710 -1.060; O -3.479 1.195 1.972; H -2.582 0.774 1.925; H -3.781 1.068 2.883; O -3.921 0.140 -0.662; H -4.045 0.420 0.264; H -2.965 0.356 -0.818; O -0.454 2.688 -2.811; H 0.433 2.941 -2.480; H -0.782 2.057 -2.118; O 0.236 3.569 1.509; H 0.587 2.736 1.081; H -0.674 3.626 1.133; O -2.250 3.171 0.311; H -2.802 2.756 1.003; H -1.890 2.382 -0.171; O 0.096 0.268 -4.173; H -0.109 1.186 -3.890; H 0.349 -0.150 -3.319; O 2.640 4.635 0.698; H 2.848 5.538 0.979; H 1.721 4.457 1.013; O 3.406 0.603 -2.123; H 3.590 0.485 -3.067; H 3.097 1.535 -2.036; O 3.545 2.013 1.497; H 2.734 1.624 1.077; H 3.429 2.971 1.334; O 0.119 1.765 3.644; H 1.071 1.578 3.822; H 0.132 2.538 3.036"}], "run_times": ["a search by a learned potential (OrbMol-v2, with a cheap continuum), with single points and forces by B3LYP-D4 in C-PCM water in PySCF, 3 runs (23 to 25 atoms): 517 to 859 s each on 8 vCPUs (AMD EPYC, Intel Xeon).", "relaxation of the likeliest forms by B3LYP-D4 in C-PCM water, in PySCF, 3 runs (22 to 23 atoms): 165 to 736 s each on 8 vCPUs (AMD EPYC).", "a search by a learned potential (OrbMol-v2, with a cheap continuum), with single points by B3LYP-D4 in C-PCM water in PySCF (3 atoms): 18 s on 8 vCPUs (AMD EPYC).", "relaxation of the likeliest forms by B3LYP-D4 in C-PCM water, in PySCF (3 atoms): 17 s on 4 vCPUs (AMD EPYC).", "vibrations by B3LYP-D4 in C-PCM water, in PySCF (3 atoms): 5 s on 4 vCPUs (AMD EPYC).", "def2-TZVPD single points in PySCF, in four functionals in SMD water, and in ωB97M-V also in C-PCM and a vacuum, 7 runs (3 to 20 atoms): 11 to 1,065 s each on 4 vCPUs (AMD EPYC, Intel Xeon).", "def2-TZVPD single points in PySCF, in four functionals in SMD water, and in ωB97M-V also in C-PCM and a vacuum, 2 runs (22 to 23 atoms): 449 to 623 s each on 8 vCPUs (AMD EPYC).", "vibrations by B3LYP-D4 in C-PCM water, in PySCF, 4 runs (19 to 23 atoms): 493 to 992 s each on 16 vCPUs (AMD EPYC, Intel Xeon).", "a search of outer waters by a learned potential (OrbMol-v2, with a cheap continuum), 2 runs (55 to 56 atoms): 755 to 1,349 s each on 32 vCPUs (AMD EPYC, Intel Xeon).", "relaxation with outer waters by B3LYP-D4 in C-PCM water, in PySCF, 2 runs (55 to 56 atoms): 1,247 to 1,407 s each on 16 vCPUs (AMD EPYC, Intel Xeon).", "vibrations with outer waters by B3LYP-D4 in C-PCM water, in PySCF, 6 runs (55 to 56 atoms): 1,494 to 2,780 s each on 32 vCPUs (AMD EPYC, Intel Xeon).", "def2-TZVPD single points in PySCF, in three functionals in SMD water, 2 runs (55 to 56 atoms): 1,110 to 1,639 s each on 32 vCPUs (AMD EPYC)."]}